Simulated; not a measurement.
{"formula": "Y2CuGe2", "space_group": "C2/m", "property": "a calculation that gave no result", "of": {"calculation": "magnetocrystalline anisotropy", "settings": {"functional": "r2SCAN", "self-consistent": false}}, "method": {"name": "magnetocrystalline anisotropy, for the crystal as relaxed in r²SCAN", "program": "dft"}, "notes": ["The remaining notes are on the crystal's structure and ground state.", "r²SCAN can give a metal moments that are too large, or that the real one lacks, and can choose the wrong order."], "caution": "The crystal's structure or ground state is in some doubt; see the notes after the results.", "structure": {"cell": {"a": 10.571, "b": 4.227, "c": 10.252, "beta": 118.17}, "sites": [["Y", "4i", 0.0073, 0, 0.3291], ["Y", "4i", 0.1878, 0, 0.1035], ["Cu", "4i", 0.2788, 0, 0.6461], ["Ge", "4i", 0.354, 0, 0.4325], ["Ge", "4i", 0.4826, 0, 0.1189]], "relaxed_in": "r²SCAN", "starting_structure": "a calculated one from the Alexandria database"}, "ground_state": {"method": "r²SCAN", "program": "dft", "energy_above_hull_meV_per_atom": 47, "magnetic_order": "ferromagnetic", "kind_of_order_is_decided_in_this_method": false}, "notes_on_the_results": {"notes": ["The anisotropy is not settled, since the spins' response to spin–orbit coupling could not be solved.", "The remaining notes are on the crystal's structure and ground state.", "The magnetic order is undecided, since the lowest states are too close to rank with confidence."]}, "run_times": {"this_calculation": ["r²SCAN single point with force-theorem magnetic anisotropy, stopped by an error (10 atoms, 240 k-points, spin-polarised): 64 s on 16 vCPUs (AMD EPYC)."]}}